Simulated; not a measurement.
{"formula": "CoMn3O8", "space_group": "R-3m", "property": "infrared spectrum", "method": {"name": "r²SCAN+U+rVV10 (U = 2.3 eV on Co and 1.7 eV on Mn), from the harmonic vibrations at Γ and the Born charges, with those charges from Berry phases, and with the electronic permittivity in HSE06", "program": "dft", "known_error": "In our tests of r²SCAN on 200 measured infrared and Raman lines of 41 crystals, half of the frequencies were within 1.6% and nine in ten within 7%, soft ones worst, but no intensity was compared with a measurement; none of those tests was on a magnet."}, "notes": ["In our tests HSE06's electronic permittivity was 5% below the measured one in MnO, and 7 to 25% below PBEsol+U's in four oxides.", "By symmetry, the optical modes are 3A1g + 4Eg, seen in Raman spectra alone; 5A2u + 7Eu, seen in infrared spectra alone; and 2A1u + A2g, seen in neither.", "Only a few kinds of bond are examined in naming a mode's motion, so it may also stretch others.", "The lines are at their harmonic, transverse frequencies. Stability away from Γ wasn't calculated. Intensities are areas, averaged over directions and for a mole of the formula as it's written. A relative one has the largest as 100, and is null where symmetry forbids the line. Brackets give the direction of the field that is absorbed. Only the main shares of the kinetic energy are given.", "The remaining notes are on the crystal's structure and ground state.", "In our tests on oxides, the gap in r²SCAN with a U missed measured ones by 0.5 eV on average, and was about as often too wide as too narrow.", "r²SCAN+U+rVV10 can choose the wrong magnetic order, or give one to a crystal that really has none."], "caution": "Some of these results are doubtful; see the notes after them.", "values": {"infrared_active_lines": 12, "strongest_line_cm-1": 487, "its_intensity_km_per_mol": 5615, "total_intensity_km_per_mol": 11904, "highest_polar_longitudinal_frequency_cm-1": 719, "lines": [{"frequency_cm-1": 201, "symmetry": "A2u (∥ c)", "relative_intensity": 0, "raman_active": false, "kinetic_energy": "Co 58%, O 22%, Mn 20%"}, {"frequency_cm-1": 201, "symmetry": "Eu (⊥ c)", "relative_intensity": 0, "raman_active": false, "kinetic_energy": "Mn 79%, O 21%"}, {"frequency_cm-1": 263, "symmetry": "A1u", "relative_intensity": null, "raman_active": false, "kinetic_energy": "Mn 90%"}, {"frequency_cm-1": 290, "symmetry": "Eu (⊥ c)", "relative_intensity": 3, "raman_active": false, "kinetic_energy": "Mn 56%, Co 32%"}, {"frequency_cm-1": 406, "symmetry": "Eu (⊥ c)", "relative_intensity": 2, "raman_active": false, "kinetic_energy": "Mn 56%, O 30%"}, {"frequency_cm-1": 427, "symmetry": "A2u (∥ c)", "relative_intensity": 0, "raman_active": false, "kinetic_energy": "Mn 56%, O 35%"}, {"frequency_cm-1": 434, "symmetry": "Eg", "relative_intensity": null, "raman_active": true, "kinetic_energy": "O 100%", "motion": "stretches Co–O"}, {"frequency_cm-1": 461, "symmetry": "A1g", "relative_intensity": null, "raman_active": true, "kinetic_energy": "O 100%"}, {"frequency_cm-1": 473, "symmetry": "Eg", "relative_intensity": null, "raman_active": true, "kinetic_energy": "O 100%", "motion": "stretches Mn–O"}, {"frequency_cm-1": 487, "symmetry": "Eu (⊥ c)", "relative_intensity": 100, "raman_active": false, "kinetic_energy": "O 78%, Mn 21%", "motion": "stretches Mn–O"}, {"frequency_cm-1": 489, "symmetry": "A2g", "relative_intensity": null, "raman_active": false, "kinetic_energy": "O 100%", "motion": "stretches Mn–O"}, {"frequency_cm-1": 504, "symmetry": "Eu (⊥ c)", "relative_intensity": 87, "raman_active": false, "kinetic_energy": "O 75%, Mn 15%", "motion": "stretches Co–O and Mn–O"}, {"frequency_cm-1": 508, "symmetry": "A1u", "relative_intensity": null, "raman_active": false, "kinetic_energy": "O 90%", "motion": "stretches Mn–O"}, {"frequency_cm-1": 531, "symmetry": "Eg", "relative_intensity": null, "raman_active": true, "kinetic_energy": "O 100%", "motion": "stretches Mn–O"}, {"frequency_cm-1": 545, "symmetry": "Eu (⊥ c)", "relative_intensity": 16, "raman_active": false, "kinetic_energy": "O 79%", "motion": "stretches Mn–O"}, {"frequency_cm-1": 547, "symmetry": "A2u (∥ c)", "relative_intensity": 0, "raman_active": false, "kinetic_energy": "O 76%, Mn 17%", "motion": "stretches Co–O"}, {"frequency_cm-1": 580, "symmetry": "A1g", "relative_intensity": null, "raman_active": true, "kinetic_energy": "O 100%", "motion": "stretches Co–O"}, {"frequency_cm-1": 605, "symmetry": "A2u (∥ c)", "relative_intensity": 4, "raman_active": false, "kinetic_energy": "O 64%, Mn 26%", "motion": "stretches Mn–O"}, {"frequency_cm-1": 613, "symmetry": "A1g", "relative_intensity": null, "raman_active": true, "kinetic_energy": "O 100%"}, {"frequency_cm-1": 625, "symmetry": "Eu (⊥ c)", "relative_intensity": 0, "raman_active": false, "kinetic_energy": "O 68%, Mn 21%", "motion": "stretches Mn–O"}, {"frequency_cm-1": 631, "symmetry": "Eg", "relative_intensity": null, "raman_active": true, "kinetic_energy": "O 100%", "motion": "stretches Mn–O"}, {"frequency_cm-1": 637, "symmetry": "A2u (∥ c)", "relative_intensity": 0, "raman_active": false, "kinetic_energy": "O 66%, Mn 34%", "motion": "stretches Mn–O"}]}, "structure": {"cell": {"a": 5.702, "c": 13.215}, "sites": [["Co", "3a", 0, 0, 0], ["Mn", "9e", 0.5, 0, 0], ["O", "6c", 0, 0, 0.2617], ["O", "18h", 0.1654, 0.8346, 0.0713]], "relaxed_in": "r²SCAN+U+rVV10 (U = 2.3 eV on Co and 1.7 eV on Mn)", "starting_structure": "a calculated one from the Alexandria database"}, "ground_state": {"method": "r²SCAN+U+rVV10", "program": "dft", "energy_above_hull_meV_per_atom": 110, "magnetic_order": "ferromagnetic", "kind_of_order_is_decided_in_this_method": false}, "notes_on_the_results": {"notes": ["The second strongest line, at 504 cm⁻¹, is 87% as strong as the strongest, so a small error could make them change places.", "The Born charges, as means over directions and each element's atoms, are 3.27 for Co, 4.32 for Mn and −2.03 for O. A line's dipole needn't follow from the mean Born charges, since their principal values run from 1.01 to 4.40 for Co, from 1.27 to 6.20 for Mn and from −2.86 to −0.59 for O.", "The remaining notes are on the crystal's structure and ground state.", "Another structure of this formula, one from the Materials Project in space group P6_3mc, lies 9 meV per atom below the crystal.", "The magnetic order is undecided, since the lowest states are too close to rank with confidence.", "The gap depends on the order: in r²SCAN+U+rVV10 and on the same k-points, another state, with opposed spins and no net moment, has a gap that is 0.27 eV wider."]}, "run_times": {"this_property": ["r²SCAN+U+rVV10 finite-difference Γ-point phonons with their ground state (12 atoms, 5×5×5 k-mesh, spin-polarised): 2.0 min on 16 vCPUs (Intel Xeon).", "r²SCAN+U+rVV10 single point with Berry-phase polarisation (12 atoms, 6×6×6 k-mesh, spin-polarised): 27 s on 4 vCPUs (Intel Xeon).", "r²SCAN+U+rVV10 single point with Berry-phase polarisation, 9 runs (12 atoms, 6×6×6 k-mesh, spin-polarised): 13 to 34 s each on 16 vCPUs (Intel Xeon), summing to 3.6 min.", "HSE06 single point (12 atoms, 50 k-points, spin-polarised): 44 s on 16 vCPUs (AMD EPYC).", "HSE06 DFPT permittivity and Born charges with their ground state (12 atoms, 50 k-points, further k-points of its own for the field's response, spin-polarised): 8.3 min on 16 vCPUs (Intel Xeon).", "Together these used 4.0 vCPU-hours."]}}